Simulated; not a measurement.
{"material": "amorphous Ta₀.₆Al₀.₄O₁.₈N₀.₂ on 4H-SiC", "family": "amorphous insulators on GaN and silicon carbide", "design": {"channel": "4H-SiC", "host": "Ta", "guest": "Al", "share": 0.4, "nitrogen": 0.1}, "what": "one periodic stack of amorphous Ta₀.₆Al₀.₄O₁.₈N₀.₂ and 4H-SiC(0001), with two interfaces", "formula": "Al13Ta20C120H24N7O71Si120", "method": "Quenched from the melt with the learned potential PET-MAD, and partly relaxed in r²SCAN with the channel's inner planes held. The barriers use this stack's line-up, HSE06 edges for the channel, and dielectric-dependent PBE0 edges for the vibrating glass. The channel is two mirrored halves, whose backs are capped with hydrogen and face each other across a gap.", "check_against_measurements": {"summary": "Barriers for holes were compared with 18 photoemission values from three groups, mostly of simple oxides on GaN. A change of insulator within one group's values was 0.63 eV off, against 1.03 eV for predicting no change, but among the metal oxides alone it was hardly better than predicting no change. Barriers for electrons failed the same check (1.6 eV off, no better than no change), and oxynitrides, the interface's own dipole and the other properties are unchecked.", "properties": {"barrier for holes": {"bar": "missed, with an error in a change of 0.63 eV, where 0.5 was allowed and predicting no change gives 1.03", "least_change_taken_as_resolved": "0.65 eV"}}, "failed": {"barrier for electrons": "an error in a change of 1.63 eV, against a bar of 0.50 and 1.60 for predicting no change"}}, "known_limit": "Against 12 measured cases on GaN and SiC, ten of this method's conduction edges were within about 0.8 eV, as often high as low. MgO's was about 3 eV too low, and that of an oxide of Al and Ti 1.5 eV too high. So a change in the barrier for electrons between insulators was no better than predicting none.", "caveats": ["By our own rule, a cell is partly crystallised if its cations' strongest Bragg peak is over half a perfect crystal's. Glassy ones have 0.15 to 0.4 of it, and some lie between.", "The hybrid's gaps of these glasses can miss those of real films by about 2 eV either way. Silica's is 9.9 eV against a measured 8.9 (Afanas'ev and Stesmans, 2000), and MgO's barriers on GaN are 2.3 eV for holes and 0.1 for electrons, against a measured 1.2 and 2.8 (Supardan and colleagues, 2019)."], "quench_ps": 13.8, "partly_crystallised": false, "strongest_bragg_peak_of_the_cations": 0.239, "barriers_ev": {"electrons": 0.231, "holes": 2.09}, "r2scan_gap_at_one_k_point_ev": 1.975, "largest_force_left_ev_angstrom": 0.146, "structure_from_learned_potential": {"lattice_angstrom": [[9.228, 5.328, 0.0], [-9.228, 5.328, 0.0], [0.0, 0.0, 44.759]], "sites_fractional": [["Si", 0.9975, 0.5018, 0.6125], ["Si", 0.1681, 0.8389, 0.6122], ["Si", 0.0021, 0.0026, 0.6112], ["Si", 0.164, 0.3338, 0.613], ["Si", 0.3287, 0.6688, 0.6129], ["Si", 0.3324, 0.1702, 0.6105], ["Si", 0.497, 0.5032, 0.6122], ["Si", 0.6587, 0.8305, 0.6135], ["Si", 0.4995, 0.0051, 0.613], ["Si", 0.6655, 0.336, 0.6145], ["Si", 0.8335, 0.6698, 0.6129], ["Si", 0.829, 0.1631, 0.6122], ["C", 0.1645, 0.6699, 0.5986], ["C", 0.3329, 0.0029, 0.5979], ["C", 0.1649, 0.1687, 0.5972], ["C", 0.3299, 0.5022, 0.5985], ["C", 0.4968, 0.8352, 0.5984], ["C", 0.5001, 0.3367, 0.5982], ["C", 0.6654, 0.6684, 0.599], ["C", 0.8306, 0.996, 0.5989], ["C", 0.6661, 0.1702, 0.5985], ["C", 0.8309, 0.5016, 0.599], ["C", 0.0005, 0.8355, 0.5979], ["C", 0.9971, 0.3333, 0.599], ["Si", 0.1664, 0.6673, 0.5563], ["Si", 0.3333, 0.0002, 0.5559], ["Si", 0.1662, 0.1671, 0.5556], ["Si", 0.3326, 0.5003, 0.5563], ["Si", 0.4996, 0.8337, 0.5564], ["Si", 0.5005, 0.3341, 0.5562], ["Si", 0.6665, 0.6671, 0.5564], ["Si", 0.8324, 0.9987, 0.5563], ["Si", 0.6665, 0.1677, 0.5565], ["Si", 0.8324, 0.4999, 0.5566], ["Si", 0.0002, 0.8335, 0.5559], ["Si", 0.9994, 0.3332, 0.5565], ["C", 0.1667, 0.5, 0.5421], ["C", 0.3333, 0.8333, 0.5421], ["C", 0.1667, 1.0, 0.5421], ["C", 0.3333, 0.3333, 0.5421], ["C", 0.5, 0.6667, 0.5421], ["C", 0.5, 0.1667, 0.5421], ["C", 0.6667, 0.5, 0.5421], ["C", 0.8333, 0.8333, 0.5421], ["C", 0.6667, 1.0, 0.5421], ["C", 0.8333, 0.3333, 0.5421], ["C", 0.0, 0.6667, 0.5421], ["C", 0.0, 0.1667, 0.5421], ["Si", 0.1667, 0.5, 0.4998], ["Si", 0.3333, 0.8333, 0.4998], ["Si", 0.1667, 1.0, 0.4998], ["Si", 0.3333, 0.3333, 0.4998], ["Si", 0.5, 0.6667, 0.4998], ["Si", 0.5, 0.1667, 0.4998], ["Si", 0.6667, 0.5, 0.4998], ["Si", 0.8333, 0.8333, 0.4998], ["Si", 0.6667, 1.0, 0.4998], ["Si", 0.8333, 0.3333, 0.4998], ["Si", 0.0, 0.6667, 0.4998], ["Si", 0.0, 0.1667, 0.4998], ["C", 0.1667, 0.6667, 0.4857], ["C", 0.3333, 0.0, 0.4857], ["C", 0.1667, 0.1667, 0.4857], ["C", 0.3333, 0.5, 0.4857], ["C", 0.5, 0.8333, 0.4857], ["C", 0.5, 0.3333, 0.4857], ["C", 0.6667, 0.6667, 0.4857], ["C", 0.8333, 0.0, 0.4857], ["C", 0.6667, 0.1667, 0.4857], ["C", 0.8333, 0.5, 0.4857], ["C", 0.0, 0.8333, 0.4857], ["C", 0.0, 0.3333, 0.4857], ["Si", 0.1667, 0.6667, 0.4435], ["Si", 0.3333, 0.0, 0.4435], ["Si", 0.1667, 0.1667, 0.4435], ["Si", 0.3333, 0.5, 0.4435], ["Si", 0.5, 0.8333, 0.4435], ["Si", 0.5, 0.3333, 0.4435], ["Si", 0.6667, 0.6667, 0.4435], ["Si", 0.8333, 0.0, 0.4435], ["Si", 0.6667, 0.1667, 0.4435], ["Si", 0.8333, 0.5, 0.4435], ["Si", 0.0, 0.8333, 0.4435], ["Si", 0.0, 0.3333, 0.4435], ["C", 1.0, 0.5, 0.4296], ["C", 0.1667, 0.8333, 0.4296], ["C", 0.0, 0.0, 0.4296], ["C", 0.1667, 0.3333, 0.4296], ["C", 0.3333, 0.6667, 0.4296], ["C", 0.3333, 0.1667, 0.4296], ["C", 0.5, 0.5, 0.4296], ["C", 0.6667, 0.8333, 0.4296], ["C", 0.5, 1.0, 0.4296], ["C", 0.6667, 0.3333, 0.4296], ["C", 0.8333, 0.6667, 0.4296], ["C", 0.8333, 0.1667, 0.4296], ["Si", 1.0, 0.5, 0.3873], ["Si", 0.1667, 0.8333, 0.3873], ["Si", 0.0, 0.0, 0.3873], ["Si", 0.1667, 0.3333, 0.3873], ["Si", 0.3333, 0.6667, 0.3873], ["Si", 0.3333, 0.1667, 0.3873], ["Si", 0.5, 0.5, 0.3873], ["Si", 0.6667, 0.8333, 0.3873], ["Si", 0.5, 1.0, 0.3873], ["Si", 0.6667, 0.3333, 0.3873], ["Si", 0.8333, 0.6667, 0.3873], ["Si", 0.8333, 0.1667, 0.3873], ["C", 0.1667, 0.6667, 0.3732], ["C", 0.3333, 0.0, 0.3732], ["C", 0.1667, 0.1667, 0.3732], ["C", 0.3333, 0.5, 0.3732], ["C", 0.5, 0.8333, 0.3732], ["C", 0.5, 0.3333, 0.3732], ["C", 0.6667, 0.6667, 0.3732], ["C", 0.8333, 0.0, 0.3732], ["C", 0.6667, 0.1667, 0.3732], ["C", 0.8333, 0.5, 0.3732], ["C", 0.0, 0.8333, 0.3732], ["C", 0.0, 0.3333, 0.3732], ["H", 0.1667, 0.6667, 0.3493], ["H", 0.3333, 0.0, 0.3493], ["H", 0.1667, 0.1667, 0.3493], ["H", 0.3333, 0.5, 0.3493], ["H", 0.5, 0.8333, 0.3493], ["H", 0.5, 0.3333, 0.3493], ["H", 0.6667, 0.6667, 0.3493], ["H", 0.8333, 0.0, 0.3493], ["H", 0.6667, 0.1667, 0.3493], ["H", 0.8333, 0.5, 0.3493], ["H", 0.0, 0.8333, 0.3493], ["H", 0.0, 0.3333, 0.3493], ["Si", 0.9964, 0.4992, 0.9988], ["Si", 0.1651, 0.8372, 0.0001], ["Si", 0.9962, 0.9997, 0.9999], ["Si", 0.1681, 0.3421, 0.9978], ["Si", 0.333, 0.6724, 0.0015], ["Si", 0.3346, 0.1672, 0.0005], ["Si", 0.4967, 0.5007, 0.0013], ["Si", 0.663, 0.8357, 0.9998], ["Si", 0.4966, 0.001, 0.9998], ["Si", 0.6653, 0.3369, 0.0004], ["Si", 0.8343, 0.6694, 0.0005], ["Si", 0.833, 0.1684, 0.9995], ["C", 0.1631, 0.6683, 0.0133], ["C", 0.3318, 0.0003, 0.0147], ["C", 0.1658, 0.1704, 0.0118], ["C", 0.3323, 0.5033, 0.0141], ["C", 0.4996, 0.8374, 0.0149], ["C", 0.4978, 0.3348, 0.0149], ["C", 0.6652, 0.6682, 0.0137], ["C", 0.8315, 0.0017, 0.0139], ["C", 0.6656, 0.1682, 0.0129], ["C", 0.833, 0.5022, 0.0144], ["C", 0.9993, 0.8358, 0.0144], ["C", 0.9997, 0.3342, 0.0134], ["Si", 0.1655, 0.6669, 0.0559], ["Si", 0.3331, 0.9997, 0.0565], ["Si", 0.1663, 0.1676, 0.0554], ["Si", 0.3329, 0.5001, 0.0563], ["Si", 0.5002, 0.8344, 0.0566], ["Si", 0.4997, 0.3336, 0.0566], ["Si", 0.6665, 0.667, 0.0562], ["Si", 0.8331, 0.0004, 0.0561], ["Si", 0.6667, 0.1669, 0.0558], ["Si", 0.8336, 0.5004, 0.0562], ["Si", 1.0, 0.8337, 0.0564], ["Si", 0.0001, 0.3333, 0.0558], ["C", 0.1667, 0.5, 0.0702], ["C", 0.3333, 0.8333, 0.0702], ["C", 0.1667, 1.0, 0.0702], ["C", 0.3333, 0.3333, 0.0702], ["C", 0.5, 0.6667, 0.0702], ["C", 0.5, 0.1667, 0.0702], ["C", 0.6667, 0.5, 0.0702], ["C", 0.8333, 0.8333, 0.0702], ["C", 0.6667, 1.0, 0.0702], ["C", 0.8333, 0.3333, 0.0702], ["C", 0.0, 0.6667, 0.0702], ["C", 0.0, 0.1667, 0.0702], ["Si", 0.1667, 0.5, 0.1125], ["Si", 0.3333, 0.8333, 0.1125], ["Si", 0.1667, 1.0, 0.1125], ["Si", 0.3333, 0.3333, 0.1125], ["Si", 0.5, 0.6667, 0.1125], ["Si", 0.5, 0.1667, 0.1125], ["Si", 0.6667, 0.5, 0.1125], ["Si", 0.8333, 0.8333, 0.1125], ["Si", 0.6667, 1.0, 0.1125], ["Si", 0.8333, 0.3333, 0.1125], ["Si", 0.0, 0.6667, 0.1125], ["Si", 0.0, 0.1667, 0.1125], ["C", 0.1667, 0.6667, 0.1266], ["C", 0.3333, 0.0, 0.1266], ["C", 0.1667, 0.1667, 0.1266], ["C", 0.3333, 0.5, 0.1266], ["C", 0.5, 0.8333, 0.1266], ["C", 0.5, 0.3333, 0.1266], ["C", 0.6667, 0.6667, 0.1266], ["C", 0.8333, 0.0, 0.1266], ["C", 0.6667, 0.1667, 0.1266], ["C", 0.8333, 0.5, 0.1266], ["C", 0.0, 0.8333, 0.1266], ["C", 0.0, 0.3333, 0.1266], ["Si", 0.1667, 0.6667, 0.1688], ["Si", 0.3333, 0.0, 0.1688], ["Si", 0.1667, 0.1667, 0.1688], ["Si", 0.3333, 0.5, 0.1688], ["Si", 0.5, 0.8333, 0.1688], ["Si", 0.5, 0.3333, 0.1688], ["Si", 0.6667, 0.6667, 0.1688], ["Si", 0.8333, 0.0, 0.1688], ["Si", 0.6667, 0.1667, 0.1688], ["Si", 0.8333, 0.5, 0.1688], ["Si", 0.0, 0.8333, 0.1688], ["Si", 0.0, 0.3333, 0.1688], ["C", 1.0, 0.5, 0.1827], ["C", 0.1667, 0.8333, 0.1827], ["C", 0.0, 0.0, 0.1827], ["C", 0.1667, 0.3333, 0.1827], ["C", 0.3333, 0.6667, 0.1827], ["C", 0.3333, 0.1667, 0.1827], ["C", 0.5, 0.5, 0.1827], ["C", 0.6667, 0.8333, 0.1827], ["C", 0.5, 1.0, 0.1827], ["C", 0.6667, 0.3333, 0.1827], ["C", 0.8333, 0.6667, 0.1827], ["C", 0.8333, 0.1667, 0.1827], ["Si", 1.0, 0.5, 0.225], ["Si", 0.1667, 0.8333, 0.225], ["Si", 0.0, 0.0, 0.225], ["Si", 0.1667, 0.3333, 0.225], ["Si", 0.3333, 0.6667, 0.225], ["Si", 0.3333, 0.1667, 0.225], ["Si", 0.5, 0.5, 0.225], ["Si", 0.6667, 0.8333, 0.225], ["Si", 0.5, 1.0, 0.225], ["Si", 0.6667, 0.3333, 0.225], ["Si", 0.8333, 0.6667, 0.225], ["Si", 0.8333, 0.1667, 0.225], ["C", 0.1667, 0.6667, 0.2391], ["C", 0.3333, 0.0, 0.2391], ["C", 0.1667, 0.1667, 0.2391], ["C", 0.3333, 0.5, 0.2391], ["C", 0.5, 0.8333, 0.2391], ["C", 0.5, 0.3333, 0.2391], ["C", 0.6667, 0.6667, 0.2391], ["C", 0.8333, 0.0, 0.2391], ["C", 0.6667, 0.1667, 0.2391], ["C", 0.8333, 0.5, 0.2391], ["C", 0.0, 0.8333, 0.2391], ["C", 0.0, 0.3333, 0.2391], ["H", 0.1667, 0.6667, 0.263], ["H", 0.3333, 0.0, 0.263], ["H", 0.1667, 0.1667, 0.263], ["H", 0.3333, 0.5, 0.263], ["H", 0.5, 0.8333, 0.263], ["H", 0.5, 0.3333, 0.263], ["H", 0.6667, 0.6667, 0.263], ["H", 0.8333, 0.0, 0.263], ["H", 0.6667, 0.1667, 0.263], ["H", 0.8333, 0.5, 0.263], ["H", 0.0, 0.8333, 0.263], ["H", 0.0, 0.3333, 0.263], ["O", 0.3308, 0.1688, 0.7624], ["Ta", 0.6445, 0.3363, 0.8896], ["O", 0.1684, 0.0069, 0.9174], ["O", 0.3926, 0.078, 0.7069], ["O", 0.6779, 0.4213, 0.7971], ["Ta", 0.363, 0.8148, 0.8336], ["O", 0.0682, 0.1612, 0.7027], ["O", 0.6759, 0.2706, 0.8504], ["Ta", 0.0298, 0.5977, 0.874], ["O", 0.0564, 0.4691, 0.8968], ["O", 0.9204, 0.9808, 0.7584], ["N", 0.4841, 0.8558, 0.6969], ["Ta", 0.6744, 0.0067, 0.6787], ["O", 0.161, 0.3152, 0.649], ["Al", 0.7146, 0.3025, 0.7742], ["O", 0.7811, 0.3117, 0.9112], ["O", 0.7282, 0.1857, 0.6979], ["Al", 0.1407, 0.1557, 0.9038], ["Al", 0.3449, 0.4484, 0.9367], ["O", 0.5708, 0.3906, 0.7015], ["O", 0.6386, 0.2857, 0.7397], ["O", 0.9019, 0.5376, 0.7024], ["O", 0.4794, 0.1668, 0.9047], ["Al", 0.9427, 0.9953, 0.719], ["O", 0.0904, 0.622, 0.7557], ["O", 0.6293, 0.8172, 0.6505], ["Ta", 0.2013, 0.0112, 0.7906], ["O", 0.2983, 0.308, 0.913], ["O", 0.2094, 0.1948, 0.8064], ["O", 0.13, 0.8852, 0.7571], ["N", 0.9846, 0.4739, 0.961], ["Ta", 0.3586, 0.9208, 0.6829], ["O", 0.3207, 0.2832, 0.6938], ["Ta", 0.9546, 0.3421, 0.9322], ["O", 0.3472, 0.1555, 0.9643], ["O", 0.4422, 0.4807, 0.8021], ["Ta", 0.0779, 0.5182, 0.7936], ["O", 0.0141, 0.5593, 0.8295], ["O", 0.0146, 0.9138, 0.8088], ["O", 0.017, 0.7097, 0.9057], ["Ta", 0.3503, 0.0321, 0.9332], ["O", 0.3903, 0.5586, 0.7017], ["Al", 0.9995, 0.8382, 0.6656], ["O", 0.6534, 0.1428, 0.7945], ["Ta", 0.4385, 0.5223, 0.8432], ["O", 0.8693, 0.8682, 0.9134], ["Ta", 0.7144, 0.1294, 0.8317], ["O", 0.161, 0.7422, 0.6996], ["Al", 0.0681, 0.5646, 0.683], ["O", 0.4794, 0.9936, 0.9629], ["O", 0.0266, 0.006, 0.6491], ["O", 0.5429, 0.9782, 0.8472], ["Ta", 0.7267, 0.3594, 0.6932], ["O", 0.4886, 0.4232, 0.7516], ["O", 0.4982, 0.4954, 0.9635], ["Al", 0.1661, 0.1734, 0.6683], ["O", 0.3538, 0.8677, 0.9165], ["N", 0.4943, 0.0093, 0.6506], ["Ta", 0.1054, 0.2482, 0.838], ["O", 0.853, 0.6937, 0.649], ["O", 0.6534, 0.7445, 0.7703], ["O", 0.9758, 0.9786, 0.9633], ["O", 0.9986, 0.5069, 0.6483], ["O", 0.328, 0.1838, 0.6472], ["Ta", 0.6478, 0.5657, 0.7728], ["Ta", 0.4761, 0.8003, 0.9338], ["O", 0.8103, 0.1285, 0.6475], ["O", 0.9847, 0.1695, 0.9174], ["O", 0.6594, 0.3517, 0.9647], ["O", 0.4258, 0.6212, 0.9173], ["O", 0.9892, 0.8612, 0.7044], ["O", 0.3216, 0.668, 0.6496], ["O", 0.1841, 0.3718, 0.9611], ["Al", 0.7261, 0.5087, 0.833], ["O", 0.7489, 0.6696, 0.8135], ["Al", 0.3236, 0.331, 0.7772], ["O", 0.1322, 0.3864, 0.8034], ["Al", 0.4751, 0.3483, 0.6669], ["N", 0.6563, 0.849, 0.9617], ["O", 0.3112, 0.9587, 0.8134], ["Ta", 0.2236, 0.386, 0.7119], ["N", 0.8348, 0.6685, 0.9616], ["O", 0.2218, 0.7519, 0.8626], ["O", 0.5643, 0.4492, 0.8555], ["O", 0.4659, 0.7106, 0.8447], ["Al", 0.6656, 0.5045, 0.9493], ["Al", 0.4556, 0.2463, 0.7296], ["O", 0.4918, 0.5048, 0.6489], ["O", 0.8402, 0.1649, 0.9618], ["Ta", 0.0202, 0.7175, 0.7334], ["Ta", 0.8086, 0.9854, 0.9339], ["O", 0.8277, 0.5298, 0.8663], ["O", 0.6386, 0.4803, 0.9117], ["N", 0.6544, 0.3441, 0.6528], ["O", 0.7745, 0.9829, 0.8158], ["O", 0.0949, 0.114, 0.8658], ["O", 0.9168, 0.2289, 0.844], ["N", 0.2541, 0.4102, 0.8572], ["O", 0.2804, 0.6953, 0.801], ["O", 0.8264, 0.638, 0.7515], ["Ta", 0.8282, 0.8764, 0.7931], ["Ta", 0.9868, 0.815, 0.9364], ["O", 0.0886, 0.4385, 0.7024], ["O", 0.3462, 0.6889, 0.9656], ["O", 0.1598, 0.8542, 0.963], ["O", 0.8984, 0.3825, 0.7783], ["O", 0.1668, 0.8539, 0.6498], ["Al", 0.464, 0.6914, 0.6741], ["O", 0.7809, 0.9496, 0.7016], ["O", 0.6507, 0.9501, 0.9104], ["O", 0.2184, 0.3656, 0.7524]]}, "structure_after_r2scan": {"lattice_angstrom": [[9.228, 5.328, 0.0], [-9.228, 5.328, 0.0], [0.0, 0.0, 44.759]], "sites_fractional": [["Si", 0.998, 0.4975, 0.6122], ["Si", 0.1694, 0.8355, 0.6119], ["Si", 0.0033, 0.0, 0.6111], ["Si", 0.1641, 0.3301, 0.6126], ["Si", 0.3298, 0.6653, 0.6128], ["Si", 0.3334, 0.1672, 0.6102], ["Si", 0.4986, 0.5015, 0.6122], ["Si", 0.6607, 0.8279, 0.6124], ["Si", 0.5011, 0.002, 0.6128], ["Si", 0.6676, 0.3342, 0.6133], ["Si", 0.8348, 0.6676, 0.6127], ["Si", 0.8305, 0.1602, 0.6118], ["C", 0.1654, 0.6666, 0.5988], ["C", 0.3341, 0.0004, 0.598], ["C", 0.1661, 0.166, 0.5971], ["C", 0.3311, 0.4995, 0.5987], ["C", 0.4976, 0.8322, 0.5983], ["C", 0.5008, 0.335, 0.5982], ["C", 0.6664, 0.6655, 0.5987], ["C", 0.8323, 0.9937, 0.5985], ["C", 0.6674, 0.1676, 0.5984], ["C", 0.8331, 0.5004, 0.5986], ["C", 0.0019, 0.8333, 0.5979], ["C", 0.9978, 0.3304, 0.5986], ["Si", 0.1666, 0.6668, 0.5563], ["Si", 0.3335, 0.9998, 0.5559], ["Si", 0.1663, 0.1665, 0.5555], ["Si", 0.3328, 0.4999, 0.5564], ["Si", 0.4994, 0.833, 0.5563], ["Si", 0.5005, 0.334, 0.5561], ["Si", 0.6666, 0.6664, 0.5563], ["Si", 0.8329, 0.9983, 0.5561], ["Si", 0.6668, 0.1671, 0.5563], ["Si", 0.833, 0.4998, 0.5564], ["Si", 0.0004, 0.8332, 0.5559], ["Si", 0.9994, 0.3327, 0.5563], ["C", 0.1667, 0.5, 0.5421], ["C", 0.3333, 0.8333, 0.5421], ["C", 0.1667, 1.0, 0.5421], ["C", 0.3333, 0.3333, 0.5421], ["C", 0.5, 0.6667, 0.5421], ["C", 0.5, 0.1667, 0.5421], ["C", 0.6667, 0.5, 0.5421], ["C", 0.8333, 0.8333, 0.5421], ["C", 0.6667, 1.0, 0.5421], ["C", 0.8333, 0.3333, 0.5421], ["C", 0.0, 0.6667, 0.5421], ["C", 0.0, 0.1667, 0.5421], ["Si", 0.1667, 0.5, 0.4998], ["Si", 0.3333, 0.8333, 0.4998], ["Si", 0.1667, 1.0, 0.4998], ["Si", 0.3333, 0.3333, 0.4998], ["Si", 0.5, 0.6667, 0.4998], ["Si", 0.5, 0.1667, 0.4998], ["Si", 0.6667, 0.5, 0.4998], ["Si", 0.8333, 0.8333, 0.4998], ["Si", 0.6667, 1.0, 0.4998], ["Si", 0.8333, 0.3333, 0.4998], ["Si", 0.0, 0.6667, 0.4998], ["Si", 0.0, 0.1667, 0.4998], ["C", 0.1667, 0.6667, 0.4857], ["C", 0.3333, 0.0, 0.4857], ["C", 0.1667, 0.1667, 0.4857], ["C", 0.3333, 0.5, 0.4857], ["C", 0.5, 0.8333, 0.4857], ["C", 0.5, 0.3333, 0.4857], ["C", 0.6667, 0.6667, 0.4857], ["C", 0.8333, 0.0, 0.4857], ["C", 0.6667, 0.1667, 0.4857], ["C", 0.8333, 0.5, 0.4857], ["C", 0.0, 0.8333, 0.4857], ["C", 0.0, 0.3333, 0.4857], ["Si", 0.1667, 0.6667, 0.4435], ["Si", 0.3333, 0.0, 0.4435], ["Si", 0.1667, 0.1667, 0.4435], ["Si", 0.3333, 0.5, 0.4435], ["Si", 0.5, 0.8333, 0.4435], ["Si", 0.5, 0.3333, 0.4435], ["Si", 0.6667, 0.6667, 0.4435], ["Si", 0.8333, 0.0, 0.4435], ["Si", 0.6667, 0.1667, 0.4435], ["Si", 0.8333, 0.5, 0.4435], ["Si", 0.0, 0.8333, 0.4435], ["Si", 0.0, 0.3333, 0.4435], ["C", 1.0, 0.5, 0.4296], ["C", 0.1667, 0.8333, 0.4296], ["C", 0.0, 0.0, 0.4296], ["C", 0.1667, 0.3333, 0.4296], ["C", 0.3333, 0.6667, 0.4296], ["C", 0.3333, 0.1667, 0.4296], ["C", 0.5, 0.5, 0.4296], ["C", 0.6667, 0.8333, 0.4296], ["C", 0.5, 1.0, 0.4296], ["C", 0.6667, 0.3333, 0.4296], ["C", 0.8333, 0.6667, 0.4296], ["C", 0.8333, 0.1667, 0.4296], ["Si", 1.0, 0.5, 0.3873], ["Si", 0.1667, 0.8333, 0.3873], ["Si", 0.0, 0.0, 0.3873], ["Si", 0.1667, 0.3333, 0.3873], ["Si", 0.3333, 0.6667, 0.3873], ["Si", 0.3333, 0.1667, 0.3873], ["Si", 0.5, 0.5, 0.3873], ["Si", 0.6667, 0.8333, 0.3873], ["Si", 0.5, 1.0, 0.3873], ["Si", 0.6667, 0.3333, 0.3873], ["Si", 0.8333, 0.6667, 0.3873], ["Si", 0.8333, 0.1667, 0.3873], ["C", 0.1667, 0.6667, 0.3732], ["C", 0.3333, 0.0, 0.3732], ["C", 0.1667, 0.1667, 0.3732], ["C", 0.3333, 0.5, 0.3732], ["C", 0.5, 0.8333, 0.3732], ["C", 0.5, 0.3333, 0.3732], ["C", 0.6667, 0.6667, 0.3732], ["C", 0.8333, 0.0, 0.3732], ["C", 0.6667, 0.1667, 0.3732], ["C", 0.8333, 0.5, 0.3732], ["C", 0.0, 0.8333, 0.3732], ["C", 0.0, 0.3333, 0.3732], ["H", 0.1667, 0.6667, 0.3493], ["H", 0.3333, 0.0, 0.3493], ["H", 0.1667, 0.1667, 0.3493], ["H", 0.3333, 0.5, 0.3493], ["H", 0.5, 0.8333, 0.3493], ["H", 0.5, 0.3333, 0.3493], ["H", 0.6667, 0.6667, 0.3493], ["H", 0.8333, 0.0, 0.3493], ["H", 0.6667, 0.1667, 0.3493], ["H", 0.8333, 0.5, 0.3493], ["H", 0.0, 0.8333, 0.3493], ["H", 0.0, 0.3333, 0.3493], ["Si", 0.9978, 0.4979, 0.9993], ["Si", 0.1667, 0.8359, 0.0006], ["Si", 0.9975, 0.9975, 0.0001], ["Si", 0.1694, 0.3407, 0.9981], ["Si", 0.3348, 0.6713, 0.0015], ["Si", 0.3366, 0.1659, 0.0005], ["Si", 0.4989, 0.4993, 0.0011], ["Si", 0.6645, 0.8347, 0.9999], ["Si", 0.4979, 0.9995, 0.0], ["Si", 0.6666, 0.3354, 0.0004], ["Si", 0.8354, 0.6669, 0.0004], ["Si", 0.8349, 0.1665, 0.9998], ["C", 0.165, 0.6672, 0.0134], ["C", 0.3332, 0.9994, 0.0149], ["C", 0.1671, 0.1689, 0.0116], ["C", 0.3342, 0.5023, 0.014], ["C", 0.5008, 0.8362, 0.015], ["C", 0.4991, 0.3336, 0.0149], ["C", 0.6666, 0.6672, 0.0135], ["C", 0.8332, 0.0003, 0.014], ["C", 0.6673, 0.167, 0.0128], ["C", 0.834, 0.5005, 0.0146], ["C", 0.0003, 0.8341, 0.0146], ["C", 0.001, 0.3328, 0.0136], ["Si", 0.1658, 0.6666, 0.056], ["Si", 0.3333, 0.9995, 0.0566], ["Si", 0.1665, 0.1673, 0.0554], ["Si", 0.3333, 0.4999, 0.0563], ["Si", 0.5003, 0.8341, 0.0566], ["Si", 0.4997, 0.3333, 0.0565], ["Si", 0.6666, 0.6667, 0.0561], ["Si", 0.8332, 0.0001, 0.0562], ["Si", 0.6668, 0.1666, 0.0558], ["Si", 0.8337, 0.5001, 0.0563], ["Si", 0.9999, 0.8331, 0.0565], ["Si", 0.0003, 0.3329, 0.0559], ["C", 0.1667, 0.5, 0.0702], ["C", 0.3333, 0.8333, 0.0702], ["C", 0.1667, 1.0, 0.0702], ["C", 0.3333, 0.3333, 0.0702], ["C", 0.5, 0.6667, 0.0702], ["C", 0.5, 0.1667, 0.0702], ["C", 0.6667, 0.5, 0.0702], ["C", 0.8333, 0.8333, 0.0702], ["C", 0.6667, 1.0, 0.0702], ["C", 0.8333, 0.3333, 0.0702], ["C", 0.0, 0.6667, 0.0702], ["C", 0.0, 0.1667, 0.0702], ["Si", 0.1667, 0.5, 0.1125], ["Si", 0.3333, 0.8333, 0.1125], ["Si", 0.1667, 1.0, 0.1125], ["Si", 0.3333, 0.3333, 0.1125], ["Si", 0.5, 0.6667, 0.1125], ["Si", 0.5, 0.1667, 0.1125], ["Si", 0.6667, 0.5, 0.1125], ["Si", 0.8333, 0.8333, 0.1125], ["Si", 0.6667, 1.0, 0.1125], ["Si", 0.8333, 0.3333, 0.1125], ["Si", 0.0, 0.6667, 0.1125], ["Si", 0.0, 0.1667, 0.1125], ["C", 0.1667, 0.6667, 0.1266], ["C", 0.3333, 0.0, 0.1266], ["C", 0.1667, 0.1667, 0.1266], ["C", 0.3333, 0.5, 0.1266], ["C", 0.5, 0.8333, 0.1266], ["C", 0.5, 0.3333, 0.1266], ["C", 0.6667, 0.6667, 0.1266], ["C", 0.8333, 0.0, 0.1266], ["C", 0.6667, 0.1667, 0.1266], ["C", 0.8333, 0.5, 0.1266], ["C", 0.0, 0.8333, 0.1266], ["C", 0.0, 0.3333, 0.1266], ["Si", 0.1667, 0.6667, 0.1688], ["Si", 0.3333, 0.0, 0.1688], ["Si", 0.1667, 0.1667, 0.1688], ["Si", 0.3333, 0.5, 0.1688], ["Si", 0.5, 0.8333, 0.1688], ["Si", 0.5, 0.3333, 0.1688], ["Si", 0.6667, 0.6667, 0.1688], ["Si", 0.8333, 0.0, 0.1688], ["Si", 0.6667, 0.1667, 0.1688], ["Si", 0.8333, 0.5, 0.1688], ["Si", 0.0, 0.8333, 0.1688], ["Si", 0.0, 0.3333, 0.1688], ["C", 1.0, 0.5, 0.1827], ["C", 0.1667, 0.8333, 0.1827], ["C", 0.0, 0.0, 0.1827], ["C", 0.1667, 0.3333, 0.1827], ["C", 0.3333, 0.6667, 0.1827], ["C", 0.3333, 0.1667, 0.1827], ["C", 0.5, 0.5, 0.1827], ["C", 0.6667, 0.8333, 0.1827], ["C", 0.5, 1.0, 0.1827], ["C", 0.6667, 0.3333, 0.1827], ["C", 0.8333, 0.6667, 0.1827], ["C", 0.8333, 0.1667, 0.1827], ["Si", 1.0, 0.5, 0.225], ["Si", 0.1667, 0.8333, 0.225], ["Si", 0.0, 0.0, 0.225], ["Si", 0.1667, 0.3333, 0.225], ["Si", 0.3333, 0.6667, 0.225], ["Si", 0.3333, 0.1667, 0.225], ["Si", 0.5, 0.5, 0.225], ["Si", 0.6667, 0.8333, 0.225], ["Si", 0.5, 1.0, 0.225], ["Si", 0.6667, 0.3333, 0.225], ["Si", 0.8333, 0.6667, 0.225], ["Si", 0.8333, 0.1667, 0.225], ["C", 0.1667, 0.6667, 0.2391], ["C", 0.3333, 0.0, 0.2391], ["C", 0.1667, 0.1667, 0.2391], ["C", 0.3333, 0.5, 0.2391], ["C", 0.5, 0.8333, 0.2391], ["C", 0.5, 0.3333, 0.2391], ["C", 0.6667, 0.6667, 0.2391], ["C", 0.8333, 0.0, 0.2391], ["C", 0.6667, 0.1667, 0.2391], ["C", 0.8333, 0.5, 0.2391], ["C", 0.0, 0.8333, 0.2391], ["C", 0.0, 0.3333, 0.2391], ["H", 0.1667, 0.6667, 0.263], ["H", 0.3333, 0.0, 0.263], ["H", 0.1667, 0.1667, 0.263], ["H", 0.3333, 0.5, 0.263], ["H", 0.5, 0.8333, 0.263], ["H", 0.5, 0.3333, 0.263], ["H", 0.6667, 0.6667, 0.263], ["H", 0.8333, 0.0, 0.263], ["H", 0.6667, 0.1667, 0.263], ["H", 0.8333, 0.5, 0.263], ["H", 0.0, 0.8333, 0.263], ["H", 0.0, 0.3333, 0.263], ["O", 0.3511, 0.1546, 0.7632], ["Ta", 0.6602, 0.3314, 0.8886], ["O", 0.1739, 0.0037, 0.9181], ["O", 0.399, 0.0628, 0.7079], ["O", 0.7132, 0.4086, 0.7962], ["Ta", 0.3823, 0.796, 0.8313], ["O", 0.0804, 0.1506, 0.7039], ["O", 0.7007, 0.2486, 0.8524], ["Ta", 0.0516, 0.5976, 0.877], ["O", 0.0798, 0.4684, 0.8988], ["O", 0.9294, 0.9608, 0.7581], ["N", 0.4932, 0.8456, 0.6962], ["Ta", 0.6812, 0.9947, 0.6777], ["O", 0.1589, 0.3092, 0.6484], ["Al", 0.7425, 0.2843, 0.7739], ["O", 0.7962, 0.3088, 0.9123], ["O", 0.7301, 0.1767, 0.6962], ["Al", 0.147, 0.1511, 0.9045], ["Al", 0.3476, 0.4479, 0.9372], ["O", 0.5728, 0.3625, 0.7014], ["O", 0.6607, 0.2755, 0.7407], ["O", 0.9145, 0.5295, 0.7016], ["O", 0.491, 0.1663, 0.9053], ["Al", 0.9519, 0.9827, 0.7188], ["O", 0.0949, 0.6038, 0.755], ["O", 0.6337, 0.8117, 0.6497], ["Ta", 0.2166, 0.9924, 0.79], ["O", 0.3012, 0.3041, 0.9147], ["O", 0.2139, 0.1773, 0.8044], ["O", 0.1482, 0.872, 0.7561], ["N", 0.9863, 0.4718, 0.9615], ["Ta", 0.3661, 0.9088, 0.6826], ["O", 0.3268, 0.2885, 0.6919], ["Ta", 0.9668, 0.3405, 0.9338], ["O", 0.3531, 0.1551, 0.9645], ["O", 0.4663, 0.4516, 0.802], ["Ta", 0.0867, 0.5095, 0.7937], ["O", 0.9926, 0.5534, 0.8256], ["O", 0.0312, 0.8934, 0.8084], ["O", 0.0368, 0.7098, 0.907], ["Ta", 0.3583, 0.0335, 0.9333], ["O", 0.3961, 0.5549, 0.7029], ["Al", 0.0037, 0.8331, 0.6648], ["O", 0.6771, 0.1267, 0.795], ["Ta", 0.4781, 0.5066, 0.8422], ["O", 0.8712, 0.8597, 0.9134], ["Ta", 0.7357, 0.1102, 0.8322], ["O", 0.1736, 0.7271, 0.6991], ["Al", 0.0805, 0.5513, 0.6818], ["O", 0.482, 0.99, 0.963], ["O", 0.0302, 0.002, 0.649], ["O", 0.5596, 0.9561, 0.8463], ["Ta", 0.738, 0.3527, 0.6906], ["O", 0.504, 0.407, 0.7508], ["O", 0.5014, 0.4933, 0.9632], ["Al", 0.1701, 0.172, 0.6678], ["O", 0.3571, 0.8656, 0.9165], ["N", 0.4997, 0.0025, 0.6506], ["Ta", 0.1305, 0.2362, 0.8373], ["O", 0.8537, 0.6902, 0.6488], ["O", 0.6659, 0.7191, 0.7718], ["O", 0.9769, 0.9723, 0.9634], ["O", 0.9965, 0.4948, 0.6483], ["O", 0.3317, 0.1801, 0.647], ["Ta", 0.6654, 0.5422, 0.7729], ["Ta", 0.4791, 0.7985, 0.9339], ["O", 0.8155, 0.1237, 0.6471], ["O", 0.9897, 0.1612, 0.9177], ["O", 0.6616, 0.3496, 0.9648], ["O", 0.428, 0.6194, 0.9174], ["O", 0.9991, 0.85, 0.7041], ["O", 0.324, 0.662, 0.65], ["O", 0.1836, 0.3711, 0.9612], ["Al", 0.7888, 0.5055, 0.831], ["O", 0.7705, 0.6519, 0.8137], ["Al", 0.3411, 0.3145, 0.7762], ["O", 0.1581, 0.3999, 0.8099], ["Al", 0.4805, 0.3432, 0.6666], ["N", 0.6592, 0.8487, 0.9617], ["O", 0.3288, 0.9449, 0.8132], ["Ta", 0.2345, 0.3796, 0.7135], ["N", 0.8377, 0.6641, 0.9614], ["O", 0.2366, 0.7274, 0.86], ["O", 0.6083, 0.4336, 0.8533], ["O", 0.4768, 0.6847, 0.8408], ["Al", 0.6678, 0.4994, 0.9484], ["Al", 0.4784, 0.2261, 0.7313], ["O", 0.4957, 0.5054, 0.6496], ["O", 0.8481, 0.1617, 0.9621], ["Ta", 0.0331, 0.7042, 0.7318], ["Ta", 0.813, 0.9809, 0.9336], ["O", 0.8518, 0.5152, 0.8696], ["O", 0.6488, 0.4751, 0.9106], ["N", 0.6576, 0.3428, 0.6515], ["O", 0.793, 0.9612, 0.8168], ["O", 0.105, 0.1031, 0.8669], ["O", 0.939, 0.2135, 0.8435], ["N", 0.2994, 0.3838, 0.8565], ["O", 0.2893, 0.6856, 0.7983], ["O", 0.8426, 0.6268, 0.7507], ["Ta", 0.8436, 0.8556, 0.7931], ["Ta", 0.9906, 0.8108, 0.9371], ["O", 0.0948, 0.4234, 0.7022], ["O", 0.3479, 0.6861, 0.9655], ["O", 0.1621, 0.8519, 0.9635], ["O", 0.9259, 0.353, 0.7769], ["O", 0.1693, 0.8463, 0.6497], ["Al", 0.4698, 0.6754, 0.6727], ["O", 0.7927, 0.9442, 0.701], ["O", 0.6548, 0.9441, 0.9101], ["O", 0.2318, 0.3583, 0.7546]]}, "definitions": "The barrier for holes is the channel's valence edge less the insulator's, and that for electrons is the insulator's conduction edge less the channel's. By our own rule, the glass's valence edge passes over one filled level for every 20 anions, which in oxides usually puts it 0.2 to 0.7 eV under the highest, and with nitrogen can put it further. Its conduction edge passes over up to as many empty levels that are spread over fewer than ten atoms.", "run_times": ["r²SCAN and HSE06 on the channel's crystal (8 atoms): 8 s on 16 vCPUs (Intel Xeon).", "melt, quench and vibrations of the glass with PET-MAD, 6 runs (105 atoms): 2,579 to 3,092 s each on 4 vCPUs (AMD EPYC).", "r²SCAN relaxation of the glass in the DFT code, 6 runs (105 atoms): 155 to 717 s each on 16 vCPUs (AMD EPYC, Intel Xeon).", "levels of the glass in the DFT code, once with HSE06 and twice with dielectric-dependent PBE0, 6 runs (105 atoms): 257 to 639 s each on 16 vCPUs (AMD EPYC, Intel Xeon).", "melt and quench of the insulator on the channel with PET-MAD, 10 runs (279 atoms): 1,006 to 2,293 s each on 16 vCPUs (AMD EPYC).", "r²SCAN relaxation of the stack in the DFT code, 10 runs (375 atoms): 173 to 444 s each on 16 vCPUs (AMD EPYC, Intel Xeon)."]}